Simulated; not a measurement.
{"series": "Guests on F's site in MgF2 (P4_2/mnm)", "what_changes": "the guest", "about": "These values are gathered from the members' own records, and the series may have further members that aren't given here. A pair of members is compared in the methods that have both. The methods disagree on it if two put it in opposite orders, each by more than any stated margin, and it's otherwise too close to tell if one is within that margin. Signs are counted likewise. A percentage is null where the mean size is within the margin. Agreement between methods doesn't show that they're right.", "quantities": [{"quantity": "the donor level, at which it stops being positive, in eV below the conduction-band bottom", "methods_and_checks": ["Each member is one guest atom in a supercell at one k-point, corrected for the cell's size, and usually by a larger cell in r²SCAN, which in narrow gaps has four. With VASP its structures were searched for in PBEsol and relaxed in r²SCAN, with rVV10 where that is named. The hybrids HSE06 and DD-RSH-CAM, in our DFT code, start mainly from those and from each other's, and r²SCAN's levels are set against HSE06's band edges, so the three aren't independent. Spin–orbit coupling is left out. Where an element has several sites, members may be on different ones. A value that isn't settled is left out, and the members' own records have further doubts. On 104 measured levels r²SCAN was 14% of the gap off on average, which passed our mark. It missed on 3d metals on a site and in Ge. On 105 measured levels HSE06 was 13% of the gap off on average, which passed our mark. It missed on 3d metals on a site, on interstitials and in Ge. On 98 measured levels DD-RSH-CAM was 16% of the gap off on average, which passed our mark. It missed on 3d metals on a site, on interstitials, in Ge, on single acceptors, on interstitial hydrogen and on 3d metals. The tests of the method as it's run here weren't blind: the calculation, and our rules for which values count, were refined after results on those cases had been seen, though nothing was fitted to them. In earlier blind tests against measurement, all three passed our mark on hydrogen and missed it on single donors, and r²SCAN passed it on 3d metals and missed it on single acceptors. A level in the gap is never negative, so the tally of signs says nothing here."], "members": [{"member": "H", "note": "It is (+2/0) in each method.", "r²SCAN": 5.49, "HSE06": 5.31, "DD-RSH-CAM": 6.67}, {"member": "C", "note": "It is (+2/0) in DD-RSH-CAM.", "r²SCAN": 5.25, "HSE06": 5.04, "DD-RSH-CAM": 6.56}, {"member": "N", "r²SCAN": 7.05, "HSE06": 6.87, "DD-RSH-CAM": 8.55}, {"member": "O", "r²SCAN": 8.08, "HSE06": 8.1, "DD-RSH-CAM": 9.27}, {"member": "Si", "note": "HSE06 isn't given the part of the larger supercell's change that it has already gained. It was also given starting structures that our other runs suggested, which other members may have lacked.", "r²SCAN": 2.4, "HSE06": 2.25, "DD-RSH-CAM": 3.68}, {"member": "P", "note": "It was also given starting structures that our other runs suggested, which other members may have lacked.", "r²SCAN": 4.48, "HSE06": 4.31, "DD-RSH-CAM": 5.73}, {"member": "S", "note": "It was also given starting structures that our other runs suggested, which other members may have lacked.", "r²SCAN": 6.4, "HSE06": 6.37, "DD-RSH-CAM": 7.94}, {"member": "Cl", "note": "It is (+2/0) in HSE06 and DD-RSH-CAM. It was also given starting structures that our other runs suggested, which other members may have lacked.", "r²SCAN": 7.83, "HSE06": 8.0, "DD-RSH-CAM": 9.62}, {"member": "As", "note": "It was also given starting structures that our other runs suggested, which other members may have lacked.", "r²SCAN": 4.18, "HSE06": 4.06, "DD-RSH-CAM": 5.5}, {"member": "Se", "r²SCAN": 5.64, "HSE06": 5.64, "DD-RSH-CAM": 7.15}, {"member": "Br", "r²SCAN": 7.11, "HSE06": 7.15, "DD-RSH-CAM": 8.8}], "agreement": {"margin": 0.05, "all methods": {"on_each_member's_sign": {"agree": 11, "disagree": 0}, "on_each_pair's_order": {"agree": 54, "disagree": 1}}, "HSE06 against r²SCAN": {"on_each_member's_sign": {"agree": 11, "disagree": 0}, "on_each_pair's_order": {"agree": 55, "disagree": 0}, "mean_difference": -0.0736, "mean_absolute_difference_as_percent_of_the_mean_size": 2.0, "mean_absolute_difference_in_changes_between_members_as_percent_of_their_mean_size": 6.9}, "DD-RSH-CAM against r²SCAN": {"on_each_member's_sign": {"agree": 11, "disagree": 0}, "on_each_pair's_order": {"agree": 54, "disagree": 1}, "mean_difference": 1.41, "mean_absolute_difference_as_percent_of_the_mean_size": 24.3, "mean_absolute_difference_in_changes_between_members_as_percent_of_their_mean_size": 11.9}}}, {"quantity": "the acceptor level, at which it turns negative, in eV above the valence-band top", "methods_and_checks": ["Each member is one guest atom in a supercell at one k-point, corrected for the cell's size, and usually by a larger cell in r²SCAN, which in narrow gaps has four. With VASP its structures were searched for in PBEsol and relaxed in r²SCAN, with rVV10 where that is named. The hybrids HSE06 and DD-RSH-CAM, in our DFT code, start mainly from those and from each other's, and r²SCAN's levels are set against HSE06's band edges, so the three aren't independent. Spin–orbit coupling is left out. Where an element has several sites, members may be on different ones. A value that isn't settled is left out, and the members' own records have further doubts. On 104 measured levels r²SCAN was 14% of the gap off on average, which passed our mark. It missed on 3d metals on a site and in Ge. On 105 measured levels HSE06 was 13% of the gap off on average, which passed our mark. It missed on 3d metals on a site, on interstitials and in Ge. On 98 measured levels DD-RSH-CAM was 16% of the gap off on average, which passed our mark. It missed on 3d metals on a site, on interstitials, in Ge, on single acceptors, on interstitial hydrogen and on 3d metals. The tests of the method as it's run here weren't blind: the calculation, and our rules for which values count, were refined after results on those cases had been seen, though nothing was fitted to them. In earlier blind tests against measurement, all three passed our mark on hydrogen and missed it on single donors, and r²SCAN passed it on 3d metals and missed it on single acceptors. A level in the gap is never negative, so the tally of signs says nothing here."], "members": [{"member": "H", "note": "None was found in each method."}, {"member": "C", "r²SCAN": 7.24, "HSE06": 7.13, "DD-RSH-CAM": 10.65}, {"member": "N", "r²SCAN": 6.19, "HSE06": 6.21, "DD-RSH-CAM": 9.84}, {"member": "O", "r²SCAN": 5.17, "HSE06": 5.18, "DD-RSH-CAM": 8.96}, {"member": "Si", "note": "HSE06 isn't given the part of the larger supercell's change that it has already gained. It was also given starting structures that our other runs suggested, which other members may have lacked.", "r²SCAN": 7.73, "HSE06": 7.81, "DD-RSH-CAM": 11.27}, {"member": "P", "note": "It was also given starting structures that our other runs suggested, which other members may have lacked.", "r²SCAN": 6.68, "HSE06": 6.67, "DD-RSH-CAM": 9.99}, {"member": "S", "note": "It was also given starting structures that our other runs suggested, which other members may have lacked.", "r²SCAN": 5.71, "HSE06": 5.64, "DD-RSH-CAM": 9.09}, {"member": "Cl", "note": "None is counted, though there may be one, in each method. It was also given starting structures that our other runs suggested, which other members may have lacked."}, {"member": "As", "note": "It was also given starting structures that our other runs suggested, which other members may have lacked.", "r²SCAN": 6.87, "HSE06": 6.87, "DD-RSH-CAM": 10.36}, {"member": "Se", "r²SCAN": 5.85, "HSE06": 5.84, "DD-RSH-CAM": 9.27}, {"member": "Br", "note": "None was found in r²SCAN and HSE06. None is counted, though there may be one, in DD-RSH-CAM."}], "agreement": {"margin": 0.05, "all methods": {"on_each_member's_sign": {"agree": 8, "disagree": 0}, "on_each_pair's_order": {"agree": 28, "disagree": 0}}, "HSE06 against r²SCAN": {"on_each_member's_sign": {"agree": 8, "disagree": 0}, "on_each_pair's_order": {"agree": 28, "disagree": 0}, "mean_difference": -0.0113, "mean_absolute_difference_as_percent_of_the_mean_size": 0.6, "mean_absolute_difference_in_changes_between_members_as_percent_of_their_mean_size": 6.4}, "DD-RSH-CAM against r²SCAN": {"on_each_member's_sign": {"agree": 8, "disagree": 0}, "on_each_pair's_order": {"agree": 28, "disagree": 0}, "mean_difference": 3.5, "mean_absolute_difference_as_percent_of_the_mean_size": 54.4, "mean_absolute_difference_in_changes_between_members_as_percent_of_their_mean_size": 17.8}}}, {"quantity": "formation energy from the elements at 0 K, with the Fermi level in mid-gap, in eV", "methods_and_checks": ["The guest comes from its element at 0 K, and any atom that it replaces returns to its own, so no compound limits their chemical potentials. The Fermi level is in the middle of HSE06's gap, and each method has its own lowest charge there. The elements have r²SCAN's structures and magnetic orders in each method, but for weak moments and moves worth under 0.05 eV, and any change that r²SCAN found in a larger supercell is added in each. Unless it's noted otherwise, the r²SCAN and rev-vdW-DF2 values are VASP's, shifted by our DFT code's difference from it on single points in r²SCAN. The HSE06 value comes from the same code and supercells as its levels, with no dispersion forces. The rev-vdW-DF2 value comes from single points in VASP on r²SCAN's structures and spins, at each charge within 0.5 eV of the lowest in r²SCAN. HSE06's and rev-vdW-DF2's formation energies haven't been checked against measurements."], "members": [{"member": "H", "r²SCAN": 5.45, "HSE06": 5.29, "rev-vdW-DF2": 5.22}, {"member": "C", "r²SCAN": 11.39, "rev-vdW-DF2": 11.47}, {"member": "N", "r²SCAN": 8.61, "HSE06": 8.63, "rev-vdW-DF2": 8.68}, {"member": "O", "r²SCAN": 3.95, "HSE06": 3.96, "rev-vdW-DF2": 4.01}, {"member": "Si", "note": "The shift of VASP's values is 0.27 eV downwards. HSE06 isn't given the part of the larger supercell's change that it has already gained. It was also given starting structures that our other runs suggested, which other members may have lacked.", "r²SCAN": 8.37, "HSE06": 8.11, "rev-vdW-DF2": 8.08}, {"member": "P", "note": "The charge in mid-gap is +1 in r²SCAN, +2 in HSE06, +2 in rev-vdW-DF2. It was also given starting structures that our other runs suggested, which other members may have lacked.", "r²SCAN": 10.03, "HSE06": 9.75, "rev-vdW-DF2": 9.84}, {"member": "S", "note": "It was also given starting structures that our other runs suggested, which other members may have lacked.", "r²SCAN": 7.32, "HSE06": 7.3, "rev-vdW-DF2": 7.4}, {"member": "Cl", "note": "It was also given starting structures that our other runs suggested, which other members may have lacked.", "r²SCAN": 3.86, "HSE06": 3.96, "rev-vdW-DF2": 3.86}, {"member": "As", "note": "The charge in mid-gap is +1 in r²SCAN, +2 in HSE06, +2 in rev-vdW-DF2. It was also given starting structures that our other runs suggested, which other members may have lacked.", "r²SCAN": 10.07, "HSE06": 9.88, "rev-vdW-DF2": 9.75}, {"member": "Se", "r²SCAN": 8.22, "HSE06": 8.19, "rev-vdW-DF2": 8.36}, {"member": "Br", "r²SCAN": 5.57, "HSE06": 5.55, "rev-vdW-DF2": 5.7}], "agreement": {"margin": 0.1, "all methods": {"on_each_member's_sign": {"agree": 11, "disagree": 0}, "on_each_pair's_order": {"agree": 52, "disagree": 1, "too_close_to_tell": 2}}, "rev-vdW-DF2 against r²SCAN": {"on_each_member's_sign": {"agree": 11, "disagree": 0}, "on_each_pair's_order": {"agree": 52, "disagree": 1, "too_close_to_tell": 2}, "mean_difference": -0.0427, "mean_absolute_difference_as_percent_of_the_mean_size": 1.9, "mean_absolute_difference_in_changes_between_members_as_percent_of_their_mean_size": 6.7}, "HSE06 against r²SCAN": {"on_each_member's_sign": {"agree": 10, "disagree": 0}, "on_each_pair's_order": {"agree": 42, "disagree": 0, "too_close_to_tell": 3}, "mean_difference": -0.083, "mean_absolute_difference_as_percent_of_the_mean_size": 1.5, "mean_absolute_difference_in_changes_between_members_as_percent_of_their_mean_size": 5.5}}}, {"quantity": "its charge with the Fermi level in mid-gap", "methods_and_checks": ["Each member is one guest atom in a supercell at one k-point, corrected for the cell's size, and usually by a larger cell in r²SCAN, which in narrow gaps has four. With VASP its structures were searched for in PBEsol and relaxed in r²SCAN, with rVV10 where that is named. The hybrids HSE06 and DD-RSH-CAM, in our DFT code, start mainly from those and from each other's, and r²SCAN's levels are set against HSE06's band edges, so the three aren't independent. Spin–orbit coupling is left out. Where an element has several sites, members may be on different ones. A value that isn't settled is left out, and the members' own records have further doubts. On 104 measured levels r²SCAN was 14% of the gap off on average, which passed our mark. It missed on 3d metals on a site and in Ge. On 105 measured levels HSE06 was 13% of the gap off on average, which passed our mark. It missed on 3d metals on a site, on interstitials and in Ge. On 98 measured levels DD-RSH-CAM was 16% of the gap off on average, which passed our mark. It missed on 3d metals on a site, on interstitials, in Ge, on single acceptors, on interstitial hydrogen and on 3d metals. The tests of the method as it's run here weren't blind: the calculation, and our rules for which values count, were refined after results on those cases had been seen, though nothing was fitted to them. In earlier blind tests against measurement, all three passed our mark on hydrogen and missed it on single donors, and r²SCAN passed it on 3d metals and missed it on single acceptors. In the tallies, a charge of 0 or two equal charges count as too close to tell."], "members": [{"member": "H", "r²SCAN": 0.0, "HSE06": 0.0, "DD-RSH-CAM": 2.0}, {"member": "C", "r²SCAN": 0.0}, {"member": "N", "r²SCAN": 0.0, "HSE06": 0.0, "DD-RSH-CAM": 0.0}, {"member": "O", "r²SCAN": 0.0, "HSE06": 0.0, "DD-RSH-CAM": 0.0}, {"member": "Si", "note": "HSE06 isn't given the part of the larger supercell's change that it has already gained. It was also given starting structures that our other runs suggested, which other members may have lacked.", "r²SCAN": 3.0, "HSE06": 3.0, "DD-RSH-CAM": 3.0}, {"member": "P", "note": "It was also given starting structures that our other runs suggested, which other members may have lacked.", "r²SCAN": 1.0, "HSE06": 2.0, "DD-RSH-CAM": 2.0}, {"member": "S", "note": "It was also given starting structures that our other runs suggested, which other members may have lacked.", "r²SCAN": 0.0, "HSE06": 0.0, "DD-RSH-CAM": 0.0}, {"member": "Cl", "note": "It was also given starting structures that our other runs suggested, which other members may have lacked.", "r²SCAN": 0.0, "HSE06": 0.0, "DD-RSH-CAM": 0.0}, {"member": "As", "note": "It was also given starting structures that our other runs suggested, which other members may have lacked.", "r²SCAN": 1.0, "HSE06": 2.0, "DD-RSH-CAM": 2.0}, {"member": "Se", "r²SCAN": 0.0, "HSE06": 0.0, "DD-RSH-CAM": 0.0}, {"member": "Br", "r²SCAN": 0.0, "HSE06": 0.0, "DD-RSH-CAM": 0.0}], "agreement": {"all methods": {"on_each_member's_sign": {"agree": 3, "disagree": 0, "too_close_to_tell": 7}, "on_each_pair's_order": {"agree": 21, "disagree": 0, "too_close_to_tell": 24}}, "HSE06 against r²SCAN": {"on_each_member's_sign": {"agree": 3, "disagree": 0, "too_close_to_tell": 7}, "on_each_pair's_order": {"agree": 23, "disagree": 0, "too_close_to_tell": 22}, "mean_difference": 0.2, "mean_absolute_difference_as_percent_of_the_mean_size": 40.0, "mean_absolute_difference_in_changes_between_members_as_percent_of_their_mean_size": 41.0}, "DD-RSH-CAM against r²SCAN": {"on_each_member's_sign": {"agree": 3, "disagree": 0, "too_close_to_tell": 7}, "on_each_pair's_order": {"agree": 21, "disagree": 0, "too_close_to_tell": 24}, "mean_difference": 0.4, "mean_absolute_difference_as_percent_of_the_mean_size": 80.0, "mean_absolute_difference_in_changes_between_members_as_percent_of_their_mean_size": 76.9}}}, {"quantity": "the distance from the guest to its nearest atom at that charge, in Å", "methods_and_checks": ["It is VASP's, in the first supercell, after a search in PBEsol, and wasn't checked against measurement. Each functional relaxes from the last one's structure, and stops once it's predicted to gain under 8 meV more (16 in r²SCAN, after its first step), so distances may be a few hundredths of an Å off its own minimum, or still the last one's."], "members": [{"member": "H", "r²SCAN": 1.96}, {"member": "C", "r²SCAN": 2.14}, {"member": "N", "r²SCAN": 2.03}, {"member": "O", "r²SCAN": 2.01}, {"member": "Si", "note": "HSE06 isn't given the part of the larger supercell's change that it has already gained. It was also given starting structures that our other runs suggested, which other members may have lacked.", "r²SCAN": 1.69}, {"member": "P", "note": "It was also given starting structures that our other runs suggested, which other members may have lacked.", "r²SCAN": 1.78}, {"member": "S", "note": "It was also given starting structures that our other runs suggested, which other members may have lacked.", "r²SCAN": 2.27}, {"member": "Cl", "note": "It was also given starting structures that our other runs suggested, which other members may have lacked.", "r²SCAN": 2.25}, {"member": "As", "note": "It was also given starting structures that our other runs suggested, which other members may have lacked.", "r²SCAN": 1.96}, {"member": "Se", "r²SCAN": 2.33}, {"member": "Br", "r²SCAN": 2.33}]}]}